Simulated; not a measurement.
{"formula": "BaSrRu2Si2", "space_group": "P4mm", "property": "band gap", "method": {"name": "HSE06, without phonons or spin–orbit coupling", "program": "dft", "known_error": "In our tests HSE06 closed several narrow gaps, of up to 0.3 eV, and an optical one of 0.75 eV. A zero can also be false where the real crystal has a lower symmetry."}, "values": {"band_gap_eV": 0.0}, "structure": {"cell": {"a": 4.26, "c": 8.863}, "sites": [["Ba", "1a", 0, 0, 0], ["Sr", "1b", 0.5, 0.5, 0.4257], ["Ru", "2c", 0.5, 0, 0.6994], ["Si", "1a", 0, 0, 0.5844], ["Si", "1b", 0.5, 0.5, 0.8166]], "relaxed_in": "r²SCAN+rVV10", "starting_structure": "a calculated one from the Open Quantum Materials Database"}, "ground_state": {"method": "r²SCAN+rVV10", "program": "dft", "energy_above_hull_meV_per_atom": 2, "band_gap_eV": 0.0, "magnetic_order": "none"}, "run_times": {"this_property": ["HSE06 single point with band energies (6 atoms, 147 k-points, bands at 12 k-points): 22 s on 16 vCPUs (AMD EPYC)."]}}